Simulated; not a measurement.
{"formula": "Co21Ge2B6", "space_group": "Fm-3m", "property": "surface energy and work function", "of": {"face": "(1 0 0)", "terminations": ["2 Ge, with B at 0.30 Å beneath it as cut", "B, with 4 Co at 0.53 Å beneath it as cut"]}, "method": {"name": "r²SCAN on a slab", "program": "dft", "known_error": "In our r²SCAN tests on four faces of Fe and Ni, work functions were 0.25 to 1.0 eV too low, and Fe's mean surface energy matched measurement; other magnets' are untested."}, "notes": ["The slab was started in the crystal's magnetic order, and no other was tried at the face.", "The surface stress is rough: in our test on one face of a metal, it went from 0.8 to 1.9 N/m with the mesh and the thickness.", "The moments are sizes, for each element's outermost atoms, however deep those lie. Each is within a sphere whose radius is about 0.4 of its atom's shortest bond, so a change in that bond at the face changes the value by that alone.", "The cut breaks 37.1 Co–Co (2.36 to 2.57 Å), 29.7 Co–Ge (2.34 to 2.85 Å) and 14.8 Co–B (2.09 Å) bonds per nm², for the two new faces together.", "The slab's two sides differ, so its energy and stress are their means, and any pair of numbers is in the order of the terminations.", "The slab is bare and stoichiometric. A learned potential (PET-OMat) chose its cut and starting positions, from which r²SCAN relaxed it, with its middle held. A reconstruction may have been missed, and no other thickness was tried.", "The remaining notes are on the crystal's structure and ground state.", "r²SCAN puts the magnetic metals Cr, Fe and Co too low in energy beside many of their compounds, so one that has been made can seem unstable, most of all where that element is among its competing phases.", "r²SCAN can give a metal moments that are too large, or that the real one lacks, and can choose the wrong order."], "structure": {"cell": {"a": 10.384}, "sites": [["Co", "4a", 0, 0, 0], ["Co", "32f", 0.3802, 0.3802, 0.3802], ["Co", "48h", 0, 0.1698, 0.1698], ["Ge", "8c", 0.25, 0.25, 0.25], ["B", "24e", 0.2788, 0, 0]], "relaxed_in": "r²SCAN", "starting_structure": "a calculated one from the Materials Project", "slab": {"atoms": 58, "thickness_A": 10.4, "surface_cell": {"a": 7.34, "b": 7.34, "gamma": 90.0}}}, "values": {"mean_surface_energy_J_per_m2": 2.31, "work_function_eV": [4.73, 4.52], "mean_tensile_surface_stress_averaged_over_directions_N_per_m": 0.9, "outer_atoms_move_out_from_slab_middle_A": [{"Ge": -0.17}, {"B": -0.2}], "moment_within_spheres_of_topmost_atoms_μB": [{"Co": 1.9}, {"Co": 1.95}], "their_moment_within_spheres_in_the_crystal_μB": [{"Co": 1.57}, {"Co": 1.57}]}, "ground_state": {"method": "r²SCAN", "program": "dft", "energy_above_hull_meV_per_atom": 27, "magnetic_order": "ferromagnetic"}, "notes_on_the_results": {"notes": ["Another cut of this face gives 2.3 J/m², as the mean of its two sides.", "Another cut of this face gives 2.32 J/m²."]}, "run_times": {"this_property": ["The learned potential PET-OMat, first guess at the structure, which DFT may not use (29 atoms): 10 s on 4 vCPUs (AMD EPYC).", "The learned potential PET-OMat, screening and relaxations of candidate slabs, 3 runs (at most 96 atoms): from 45 s (1 face) to 64 s (3 faces) on 16 vCPUs, summing to 2.7 min.", "r²SCAN relaxation in a fixed cell, 2 runs (58 atoms, 25 k-points, spin-polarised, cell with vacuum, 6 steps): 1.9 min each on 16 vCPUs (AMD EPYC).", "r²SCAN relaxation in a fixed cell, 2 runs (spin-polarised, cell with vacuum): 7 s (58 atoms, 25 k-points, 5 steps) and 17 s (87 atoms, 20 k-points, 6 steps) on one H100 GPU.", "r²SCAN single point, 3 runs (spin-polarised): from 2.2 min (29 atoms, 864 k-points) to 5.7 min (87 atoms, 48 k-points, cell with vacuum) on 16 vCPUs (AMD EPYC), summing to 11 min.", "r²SCAN single point, 4 runs (spin-polarised): from 6 s (58 atoms, 64 k-points, cell with vacuum) to 10 s (29 atoms, 832 k-points) on one H100 GPU, summing to 32 s.", "r²SCAN relaxation in a fixed cell, 3 runs (58 atoms, 25 k-points, spin-polarised, cell with vacuum): from 38 s (6 steps) to 3.6 min (5 steps) on 16 vCPUs, summing to 5.6 min.", "r²SCAN single point, 3 runs (58 atoms, 64 k-points, spin-polarised, cell with vacuum): 71 s to 4.0 min each on 16 vCPUs, summing to 7.1 min.", "Together these used 8.0 vCPU-hours and 56 s of an H100.", "These runs were for 7 cuts of its faces together."]}}